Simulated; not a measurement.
{"formula": "RbMnP2O7", "space_group": "P2_1/c", "property": "band gap", "method": {"name": "HSE06, without phonons or spin–orbit coupling", "program": "dft", "known_error": "In our tests on 44 magnetic insulators of 3d metals, HSE06 missed the measured gap, mostly an edge of absorption, by 0.7 eV on average, and was usually too wide."}, "notes": ["Excitations within a partly filled d shell can absorb light far below this gap.", "Coordinates of k are in the reciprocal axes of the conventional cell.", "The remaining notes are on the crystal's structure and ground state.", "r²SCAN+U can choose the wrong magnetic order, or give one to a crystal that really has none."], "values": {"band_gap_eV": 3.13, "gap_type": "direct", "valence_top_at": "Γ", "conduction_bottom_at": "Γ", "least_direct_gap_eV": 3.13, "sizes_of_the_largest_moments_within_atomic_spheres_μB": {"Mn": 3.37}}, "structure": {"cell": {"a": 7.395, "b": 9.727, "c": 8.714, "beta": 105.44}, "sites": [["Rb", "4e", 0.1815, 0.1874, 0.0436], ["Mn", "4e", 0.2363, 0.6008, 0.2567], ["P", "4e", 0.131, 0.5952, 0.8312], ["P", "4e", 0.4341, 0.6311, 0.69], ["O", "4e", 0.0121, 0.5029, 0.2732], ["O", "4e", 0.0868, 0.7381, 0.7544], ["O", "4e", 0.1441, 0.5922, 0.0038], ["O", "4e", 0.3259, 0.6038, 0.5218], ["O", "4e", 0.3298, 0.5497, 0.805], ["O", "4e", 0.3653, 0.0758, 0.7625], ["O", "4e", 0.4447, 0.7173, 0.2439]], "relaxed_in": "r²SCAN+U (U = 1.7 eV on Mn)", "starting_structure": "a calculated one from the Materials Project"}, "ground_state": {"method": "r²SCAN+U", "program": "dft", "energy_above_hull_meV_per_atom": 0, "band_gap_eV": 1.52, "magnetic_order": "antiferromagnetic"}, "notes_on_the_results": {"notes": ["The conduction bands are as low at the zone-boundary point k = (0, 0, 0.5), to within 0.01 eV."]}, "run_times": {"this_property": ["HSE06 single point with band energies (44 atoms, 20 k-points, bands at 7 k-points, spin-polarised): 2.1 min on 32 vCPUs (AMD EPYC)."]}}